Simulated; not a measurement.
{"formula": "MnVF4", "space_group": "Cmmm", "property": "band gap and magnetic moments under pressure", "method": {"name": "r²SCAN+U (U = 1.7 eV on Mn and 1 eV on V), from cells of slightly less and more volume with the shape and atoms relaxed, at 0 K", "program": "dft", "known_error": "In our tests of r²SCAN on nine mostly stiff crystals without moments, the gap's dE/d ln V was on average 1.0 eV from the measured one and its dE/dP 7 meV per GPa, though a soft crystal's error per GPa can be many times that, and those tests say nothing of a magnet's slopes."}, "notes": ["The remaining notes are on the crystal's structure and ground state.", "In our tests on five chlorides and bromides, the gap in r²SCAN with a U was up to 1.5 eV too narrow. We have tested no fluoride, whose gap may be several eV too narrow.", "r²SCAN+U can choose the wrong magnetic order, or give one to a crystal that really has none."], "caution": "Some of these results are doubtful; see the notes after them.", "values": {"gap_slope_with_pressure_meV_per_GPa": 10.7, "gap_slope_with_log_volume_eV": -1.05, "least_direct_gap_slope_with_log_volume_eV": 0.07, "log_moment_slope_with_log_volume": 0.07, "hydrostatic_bulk_modulus_GPa": 98.0}, "structure": {"cell": {"a": 6.849, "b": 6.861, "c": 3.286}, "sites": [["Mn", "2a", 0, 0, 0], ["V", "2c", 0.5, 0, 0.5], ["F", "4g", 0.3085, 0, 0], ["F", "4j", 0, 0.1967, 0.5]], "relaxed_in": "r²SCAN+U (U = 1.7 eV on Mn and 1 eV on V)", "starting_structure": "a calculated one from the Alexandria database"}, "ground_state": {"method": "r²SCAN+U", "program": "dft", "energy_above_hull_meV_per_atom": 3, "band_gap_eV": 1.95, "magnetic_order": "ferrimagnetic"}, "notes_on_the_results": {"notes": ["With 2% less and more volume (steps of 0.02 in ln V), and the shape and atoms relaxed, in the same magnetic order, the pressure changes by +2.05 and −1.87 GPa, which is a bulk modulus of 98.0 GPa. Each 1% of volume changes a by 0.44%, b by 0.38% and c by 0.18%.", "The r²SCAN+U gap changes by +21 meV when squeezed and by −20 meV when stretched, so dE/d ln V is −1.05 eV and dE/dP is 10.7 meV per GPa.", "The least direct gap changes by −2 meV when squeezed and by +1 meV when stretched, so its dE/d ln V is 0.07 eV and its dE/dP is −0.7 meV per GPa.", "The integral of the spin density's size, which is 1.31 μB per atom, changes by −0.13% when squeezed and by +0.13% when stretched, so d ln m/d ln V is 0.07. The net moment doesn't change.", "A slope of under 1 eV in the volume is within the method's error, so even its sign is unsure."]}, "run_times": {"this_property": ["r²SCAN+U relaxation in a fixed cell, 6 runs (6 atoms, 512 k-points, spin-polarised): from 9 s (1 step) to 16 s (3 steps) on 16 vCPUs (AMD EPYC), summing to 71 s.", "r²SCAN+U single point with band energies, 3 runs (6 atoms, 512 k-points, bands at 61 k-points, spin-polarised): 23 s each on 4 vCPUs (AMD EPYC), summing to 69 s.", "Together these used 24 vCPU-minutes."]}}